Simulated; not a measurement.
{"formula": "InSb2Se4Br", "space_group": "C2/m", "property": "relaxed structure and ground state", "method": {"name": "r²SCAN+D4", "program": "dft", "in_general": "The crystal is relaxed with density functional theory in a plane-wave PAW code, using r²SCAN+D4, with spin. That is r²SCAN, a meta-GGA functional, with the D4 correction for dispersion forces. DFT starts from a learned potential's guess (PET-MAD or PET-OMat) where that lies near the starting structure, and from the starting structure too where the guess goes far. A few collinear magnetic orders are tried wherever a moment survives, and the relaxation keeps the starting symmetry unless such an order lowers it. All this is at 0 K, for perfectly ordered crystals, without zero-point energy, spin–orbit coupling or a Hubbard U. D4 adds an attraction between pairs of atoms, whose strength goes by their elements, their numbers of neighbours and their estimated charges, and a term for triples. For many elements the pairs' strength can change abruptly with the number of neighbours, which put steps of up to 40 meV per atom in the energies of their measured crystals as we scaled the cells. Such steps turned up with Be, Na, Mg, K, Ca, Cr, Mn, Fe, Co, Ni, Rb, Sr, Tc, Ru, Pd, In, Sn, Cs, Ba, Eu, Re, Os, Tl and Pb, though seldom with some of them. Smaller ones, of up to about 7 meV per atom, also turned up with some of the other elements, most often Mo and W."}, "notes": ["The dispersion term of r²SCAN+D4 can change abruptly with an atom's number of neighbours. As we scaled measured crystals' cells, this put steps of up to 8 meV per atom in the energies of some with In. We didn't check this crystal or its elements' references for such a step. One could make its cell and energy wrong."], "values": {"volume_Å3_per_atom": 27.96, "density_g_per_cm3": 5.6, "formation_energy_eV_per_atom": -0.507, "band_gap_eV": 1.3, "least_direct_gap_eV": 1.38, "magnetic_order": "none"}, "structure": {"cell": {"a": 21.003, "b": 4.008, "c": 12.122, "beta": 118.72}, "sites": [["In", "4i", 0.1639, 0, 0.4397], ["Sb", "4i", 0.2039, 0, 0.0924], ["Sb", "4i", 0.4525, 0, 0.2213], ["Se", "4i", 0.0381, 0, 0.2167], ["Se", "4i", 0.1801, 0, 0.8602], ["Se", "4i", 0.288, 0, 0.6551], ["Se", "4i", 0.4011, 0, 0.9772], ["Br", "4i", 0.3947, 0, 0.4678]], "relaxed_in": "r²SCAN+D4", "starting_structure": "a measured one from the Crystallography Open Database", "before_relaxation": {"space_group": "C2/m", "cell": {"a": 20.772, "b": 4.002, "c": 11.939, "beta": 118.14}, "sites": [["In", "4i", 0.1627, 0, 0.44], ["Sb", "4i", 0.2023, 0, 0.092], ["Sb", "4i", 0.4529, 0, 0.2226], ["Se", "4i", 0.0384, 0, 0.2147], ["Se", "4i", 0.1798, 0, 0.859], ["Se", "4i", 0.2879, 0, 0.6554], ["Se", "4i", 0.4028, 0, 0.9772], ["Br", "4i", 0.3956, 0, 0.4654]]}}, "measured": ["Measured at an unlisted temperature: a = 20.772 Å, b = 4.002 Å, c = 11.939 Å and β = 118.14° (Wang and Hwu, Chemistry of Materials, 2007; COD 4001461). The relaxed volume is 2.2% larger. In the measured cell, the relaxed fractional coordinates put every atom within 0.05 Å of its measured place."], "notes_on_the_results": {"notes": ["Relaxed InSb₂Se₄Br: space group C2/m, 16 atoms in the primitive cell, 27.96 Å³ per atom, 5.60 g/cm³", "Neighbours: In has 4 Se (1 at 2.66, 1 at 2.72 and 2 at 2.73 Å) and 2 Br at 2.85 Å [InSe₄Br₂ octahedron, angles 88 to 94°]. Sb1 has 5 Se (1 at 2.61, 2 at 2.79 and 2 at 2.99 Å) [SbSe₅ square pyramid]. Sb2 has 5 Se (1 at 2.62, 2 at 2.71 and 2 at 3.18 Å). Se1 has 2 Sb at 2.71 Å and 1 In at 2.72 Å. Se2 has 5 Sb (1 at 2.61, 2 at 2.99 and 2 at 3.18 Å). Se3 has 3 In (1 at 2.66 and 2 at 2.73 Å). Se4 has 3 Sb (1 at 2.62 and 2 at 2.79 Å). Br has 2 In at 2.85 Å (89° apart). The shortest In–In distance is 3.76 Å.", "The strongest bonds, judged by their lengths, form layers, and the shortest contact between those is Se–Se at 3.46 Å.", "Formation energy: −0.507 eV per atom, from fcc In (space group Fm-3m, not its usual form), rhombohedral Sb (space group R-3m), trigonal Se (space group P3_121) and solid Br₂ (space group Cmce).", "Magnetism: no moments survive from a start with parallel spins.", "Band gap (r²SCAN+D4): 1.30 eV, indirect, from a point near k = (0.52, 0, 0.04) to a point near k = (0.67, 0, −0.5). At their nearest, the two edges' k-points lie 0.30 Å⁻¹ apart. The least direct gap is 1.38 eV, at a point near k = (0.52, 0, 0.04). Here k is in the reciprocal axes of the conventional cell."]}, "run_times": {"this_calculation": ["r²SCAN+D4 single point (16 atoms, 24 k-points, spin-polarised): 20 s on 4 vCPUs (AMD EPYC).", "r²SCAN+D4 relaxation, 2 runs (16 atoms): 15 s (81 k-points, 6 steps) and 16 s (24 k-points, 10 steps) on 16 vCPUs (AMD EPYC).", "r²SCAN+D4 single point with band energies, 2 runs (16 atoms, 24 k-points): 15 s (bands at 65 k-points) and 20 s (bands at 33 k-points) on 16 vCPUs (Intel Xeon).", "Together these used 19 vCPU-minutes."]}}